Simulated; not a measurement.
{"formula": "CaAg4F6", "space_group": "P1", "property": "band gap", "method": {"name": "HSE06, without phonons or spin–orbit coupling, but for the values that name the coupling", "program": "dft", "known_error": "In our tests on 80 compounds of Cu or Ag, HSE06 missed the measured gap by 0.35 eV on average, and was usually too narrow."}, "notes": ["Coordinates of k are in the reciprocal axes of the conventional cell."], "caution": "The crystal's structure or ground state is in some doubt; see the notes after the results.", "values": {"band_gap_eV": 2.43, "gap_type": "indirect", "valence_top_at": "zone-boundary point k = (0, 0, 0.5)", "conduction_bottom_at": "Γ", "least_direct_gap_eV": 2.57, "least_direct_gap_at": "Γ", "band_gap_with_spin_orbit_eV": 2.36}, "structure": {"cell": {"a": 3.437, "b": 6.645, "c": 7.071, "alpha": 94.15, "beta": 100.74, "gamma": 92.84}, "sites": [["Ag", "1a", 0, 0, 0], ["Ag", "1a", -0.1061, 0.3175, 0.67], ["Ag", "1a", 0.5626, 0.6066, 0.9673], ["Ag", "1a", 0.6394, 0.2778, 0.2509], ["Ca", "1a", 0.3336, 0.808, 0.514], ["F", "1a", -0.1791, 0.0037, 0.4287], ["F", "1a", 0.0619, 0.3574, 1.0188], ["F", "1a", 0.4541, 0.0646, 0.7659], ["F", "1a", 0.2067, 0.7574, 0.1833], ["F", "1a", 0.2684, 0.4583, 0.4538], ["F", "1a", 0.9, 0.7034, 0.7103]], "relaxed_in": "r²SCAN", "starting_structure": "a calculated one from the Alexandria database"}, "ground_state": {"method": "r²SCAN", "program": "dft", "energy_above_hull_meV_per_atom": 52, "band_gap_eV": 1.11, "magnetic_order": "none"}, "notes_on_the_results": {"notes": ["The gap with spin–orbit coupling is HSE06's, less the 0.07 eV that the coupling takes from the gap in r²SCAN on this structure.", "The remaining notes are on the crystal's structure and ground state.", "The crystal's relaxation moved far from the starting structure."]}, "run_times": {"this_property": ["HSE06 single point with band energies (11 atoms, 96 k-points, bands at 6 k-points): 40 s on 16 vCPUs (AMD EPYC).", "r²SCAN+SOC single point with band energies (11 atoms, 72 k-points, with a search for the band edges over many further k-points): 36 s on 16 vCPUs (AMD EPYC).", "Together these used 20 vCPU-minutes.", "Of these, the runs added for a study of the band edges with spin–orbit coupling (methods run: r²SCAN+SOC) used 9.6 vCPU-minutes.", "A calculation may also rest on runs that weren't added for it."]}}